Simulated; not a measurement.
{"formula": "VO2", "space_group": "C2/c", "property": "magnetic ground state among collinear orders", "method": {"name": "r²SCAN+U (U = 1 eV on V)", "program": "dft", "known_error": "On oxides and halides with a U in our tests, it told rightly whether a magnet has a net moment or is an antiferromagnet in 158 of 184, missed measured ordered moments by 0.3 μB on average, and gave an order to 10 of 11 that really have none. Its competing phases and elements may have used one too. Put on one zero, their energies agreed within 0.13 meV per atom in nine of ten, but about one magnetic run in fifty ended in another state."}, "notes": ["The moments are spins alone, and a site's is that within a sphere whose radius is about 0.4 of its atom's shortest bond.", "A label such as V2 counts that element's sites, in the structure's order.", "A U can give moments to a compound with one d electron that really has none, as it does the metal SrVO₃, and VO₂, whose ions really pair."], "caution": "Some of these results are doubtful; see the notes after them.", "values": {"magnetic_order": "ferromagnetic", "kind_of_order_is_decided_in_this_method": true, "net_moment_μB_per_formula_unit": 1.0, "magnetisation_T": 0.34, "site_moments_μB": {"V2": 0.8, "V1": 0.77, "O3": -0.04, "O2": -0.07}, "list_of_orders": [{"order": "parallel spins", "energy_meV_per_magnetic_atom": 0}, {"order": "spins opposed in all of the V1–V2 pairs at 2.85 Å, none of the V2–V2 pairs at 2.92 Å, none of the V1–V2 pairs at 3.70 Å and all at 3.81 Å", "energy_meV_per_magnetic_atom": 6.8}, {"order": "spins opposed in half of the V1–V2 pairs at 2.85 Å, none of the V2–V2 pairs at 2.92 Å, half of the V1–V2 pairs at 3.70 Å and half at 3.81 Å", "energy_meV_per_magnetic_atom": 10.9}, {"order": "spins opposed in all of the V1–V2 pairs at 2.85 Å, none of the V2–V2 pairs at 2.92 Å, all of the V1–V2 pairs at 3.70 Å and all at 3.81 Å", "energy_meV_per_magnetic_atom": 23}]}, "structure": {"cell": {"a": 5.517, "b": 8.229, "c": 8.998, "beta": 94.74}, "sites": [["V", "4e", 0, 0.2476, 0.25], ["V", "8f", 0.2442, 0.0624, 0.485], ["O", "8f", 0.0698, 0.0801, 0.1107], ["O", "8f", 0.0889, 0.4232, 0.1098], ["O", "8f", 0.2085, 0.2397, 0.6355]], "relaxed_in": "r²SCAN+U (U = 1 eV on V)", "starting_structure": "a calculated one from the Alexandria database"}, "ground_state": {"method": "r²SCAN+U", "program": "dft", "energy_above_hull_meV_per_atom": 66}, "notes_on_the_results": {"notes": ["By their coarse meshes of k-points, the list's energies can be several meV off.", "The crystal's relaxation began in space group P1 with 18 atoms in the primitive cell, and ended within 0.03 Å of the higher symmetry of space group C2/c.", "The crystal lies 66 meV per atom above another structure of this formula, one from our own calculations in space group P2_1/c.", "Another structure of this formula, a measured one (COD 3000344) in space group P2_1/c, lies 57 meV per atom below the crystal.", "The pairs that O bridges at over 140° are V–O–V at 3.70 Å (162°) and 3.81 Å (162°).", "This is the lowest state found from 13 collinear starts. The list's distances and energies, per V, are from rougher runs with fewer k-points, on the structure relaxed from parallel spins. With the two compared states relaxed and with the full k-points, the best other state of short period lies 10.4 meV per V higher. An order that turns over less often, as with two layers up and two down, lies closer to parallel spins, at +6.5 meV per V with the full k-points, but isn't counted as the best other state. The list leaves out further states, from +11.2 up.", "The electrons with a U may settle in several states, and this is the lowest that a search found in this cell."]}}